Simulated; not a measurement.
{"formula": "Ba2OBr2", "space_group": "Ibam", "property": "relaxed structure and formation energy", "method": {"name": "r²SCAN+rVV10", "program": "dft", "known_error": "On compounds with a large volume per atom in our tests, it missed measured formation enthalpies by 0.06 eV per atom and volumes by 1.7% on average. Its competing phases and elements may have used any of our builds. Put on one zero, their energies agreed within 0.13 meV per atom in nine of ten, but about one magnetic run in fifty ended in another state."}, "notes": ["A learned potential took the relaxation's first steps, and DFT finished it. No distortion of lower symmetry was looked for, except any that an order of spins or orbitals brings, so the crystal may be unstable against one.", "The hull is built from a list of measured and predicted phases of these elements, in the same method. Most of those were relaxed by a learned potential and then loosely by DFT, which in a few left the potential's cell as it was.", "The formation energy is relative to bcc Ba, O₂ molecules and solid Br₂.", "Our list of phases has no other structure of this formula, so none was compared.", "The gap in r²SCAN+rVV10 is typically 20 to 30% too narrow, by our tests."], "values": {"formation_energy_eV_per_atom": -2.747, "energy_above_hull_meV_per_atom": 0, "cohesive_energy_eV_per_atom": 4.8, "band_gap_eV": 3.45, "gap_is_direct": false, "least_direct_gap_eV": 3.6, "density_g_per_cm3": 4.83, "volume_Å3_per_atom": 30.95, "magnetic_order": "none", "dimensions_of_bonding": 3, "is_polar": false, "nearest_neighbours_Å": {"Ba–O": 2.49, "Ba–Br": 3.33}, "neighbours": {"Ba": "2 O at 2.49 Å (83° apart), 6 Br at 3.33 to 3.87 Å and 1 Ba at 3.74 Å", "O": "4 Ba at 2.49 Å", "Br": "6 Ba at 3.33 to 3.87 Å"}, "lowest_mixture_of_other_formulas": [{"formula": "Ba4OBr6", "space_group": "P6_3mc", "share_of_atoms": 0.733, "formation_energy_eV_per_atom": -2.678, "structure_is_from": "the Materials Project"}, {"formula": "BaO", "space_group": "Fm-3m", "share_of_atoms": 0.267, "formation_energy_eV_per_atom": -2.831, "structure_is_from": "the Materials Project"}], "energy_above_that_mixture_meV_per_atom": -29}, "structure": {"cell": {"a": 7.181, "b": 13.111, "c": 6.575}, "sites": [["Ba", "8j", 0.187, 0.099, 0], ["O", "4a", 0, 0, 0.25], ["Br", "8j", 0.1551, 0.3527, 0]], "relaxed_in": "r²SCAN+rVV10", "before_relaxation": {"source": "a calculated one from the Materials Project", "space_group": "Ibam", "cell": {"a": 7.394, "b": 13.117, "c": 6.676}, "sites": [["Ba", "8j", 0.1886, 0.0978, 0], ["O", "4a", 0, 0, 0.25], ["Br", "8j", 0.1488, 0.3533, 0]]}}, "notes_on_the_results": {"notes": ["Through its 2 O and 6 Br, Ba shares faces with 5 Ba, edges with 7 Ba, and corners with 6 Ba.", "The relaxed crystal is itself among the listed phases, one from the Materials Project, and the Materials Project or the COD lists a sample in its space group.", "No moments survive from a start with parallel spins.", "The band gap is indirect, from a point near k = (0.55, 0, 0) to the zone-boundary point k = (0, 1, 0). The least direct gap lies at the zone-boundary point k = (0, 1, 0). Here k is in the reciprocal axes of the conventional cell."]}, "run_times": {"relaxation_and_ground_state": ["r²SCAN+rVV10 single point, 2 runs (10 atoms): 14 s (128 k-points) and 16 s (32 k-points, spin-polarised) on 4 vCPUs.", "r²SCAN+rVV10 relaxation (10 atoms, 32 k-points, 6 steps): 16 s on 4 vCPUs (Intel Xeon).", "r²SCAN+rVV10 single point with band energies (10 atoms, 32 k-points, bands at 60 k-points): 7 s on 16 vCPUs (AMD EPYC).", "r²SCAN+rVV10 single point with band energies (10 atoms, 32 k-points, bands at 17 k-points): 11 s on 4 vCPUs (Intel Xeon).", "Together these used 5.7 vCPU-minutes."]}}